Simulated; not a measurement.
{"formula": "TlAgMnCl6", "space_group": "P312", "property": "effective masses", "method": {"name": "r²SCAN+U+rVV10 without spin–orbit coupling or phonons, as the bare bands' conductivity masses, averaged over each edge's carriers at 300 K", "program": "The DFT code and BoltzTraP2 26.3.1", "known_error": "We have no test on magnets, whose masses depend strongly on the functional and the U."}, "notes": ["A carrier's mass is the harmonic mean over directions.", "The distance to the next band is the least at one k-point, among the states within 0.1 eV of the edge.", "The masses are averaged over magnetic domains.", "The moments are held in their order, which a real crystal may have lost at 300 K. Another order, even of nearly the same energy, can halve or double a heavy mass.", "These masses can depend strongly on the U, and with the same U two codes differed by a quarter in one of our tests. Real carriers in such a crystal may hop as small polarons, which are left out.", "The remaining notes are on the crystal's structure and ground state.", "In our tests on five chlorides and bromides, the gap in r²SCAN with a U was up to 1.5 eV too narrow.", "r²SCAN+U+rVV10 can choose the wrong magnetic order, or give one to a crystal that really has none."], "caution": "Some of these results are doubtful; see the notes after them.", "values": {"electron_mass_mₑ": 0.31, "electron_masses_by_direction_mₑ": {"in the ab plane": 0.32, "along c": 0.3}, "electron_density_of_states_mass_mₑ": 0.3, "effective_density_of_conduction_states_at_300_K_per_cm3": 4.2e+18, "distance_to_the_next_conduction_band_of_its_spin_eV": 0.92, "hole_mass_mₑ": 1.5, "hole_masses_by_direction_mₑ": {"in the ab plane": 1.7, "along c": 1.3}, "hole_density_of_states_mass_mₑ": 6.4, "effective_density_of_valence_states_at_300_K_per_cm3": 4.1e+20, "distance_to_the_next_valence_band_of_its_spin_eV": 0.0}, "structure": {"cell": {"a": 6.473, "c": 5.894}, "sites": [["Tl", "1a", 0, 0, 0], ["Ag", "1d", "1/3", "2/3", 0.5], ["Mn", "1f", "2/3", "1/3", 0.5], ["Cl", "6l", 0.345, 0.0139, 0.75]], "relaxed_in": "r²SCAN+U+rVV10 (U = 1.7 eV on Mn)", "starting_structure": "a calculated one from the Alexandria database"}, "ground_state": {"method": "r²SCAN+U+rVV10", "program": "dft", "energy_above_hull_meV_per_atom": 31, "magnetic_order": "antiferromagnetic"}, "notes_on_the_results": {"notes": ["Two bands of one spin meet at the valence top, to within 5 meV.", "The gap of these bands, 0.22 eV, is well under HSE06's, 0.99, but HSE06 can overstate the gaps of such compounds, so either may be the nearer.", "The real crystal may be a metal, without these band edges.", "The magnetic cell is twice as large as the crystal's primitive cell. That folds the bands, so the next band can be the same one, brought from another wavevector.", "The remaining notes are on the crystal's structure and ground state.", "The crystal's relaxation moved far from the starting structure."]}, "run_times": {"this_property": ["r²SCAN+U+rVV10 single point with band energies, 7 runs (18 atoms, 144 k-points, spin-polarised): from 30 s (bands at 39 k-points) to 4.7 min (bands at 263 k-points) on 16 vCPUs, summing to 15 min.", "BoltzTraP2, band interpolation and Boltzmann transport (18 atoms, 10 bands, 740 irreducible k-points): 23 s on 4 vCPUs (AMD EPYC).", "Together these used 4.1 vCPU-hours."]}}